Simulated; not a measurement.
{"formula": "Cs3AuCl2", "space_group": "Immm", "property": "band gap under pressure", "method": {"name": "r²SCAN+rVV10, from cells of slightly less and more volume with the shape and atoms relaxed, at 0 K", "program": "dft", "known_error": "In our tests of r²SCAN on nine mostly stiff crystals without moments, the gap's dE/d ln V was on average 1.0 eV from the measured one and its dE/dP 7 meV per GPa, though a soft crystal's error per GPa can be many times that."}, "notes": ["The slopes leave out spin–orbit coupling, which can change them.", "The remaining notes are on the crystal's structure and ground state.", "In our tests on compounds of Rh, Ir, Pd, Pt or Au with oxygen or a halogen, the gap in r²SCAN+rVV10 was typically 30 to 50% narrower than HSE06's, which may itself be too wide.", "With spin–orbit coupling a gap in r²SCAN+rVV10 is usually too narrow, so it needn't be nearer the real one than the gap without."], "structure": {"cell": {"a": 4.922, "b": 6.987, "c": 14.907}, "sites": [["Cs", "2a", 0, 0, 0], ["Cs", "4i", 0, 0, 0.3263], ["Au", "2d", 0.5, 0, 0.5], ["Cl", "4j", 0.5, 0, 0.1649]], "relaxed_in": "r²SCAN+rVV10", "starting_structure": "a calculated one from the Alexandria database"}, "values": {"gap_slope_with_pressure_meV_per_GPa": -73.3, "gap_slope_with_log_volume_eV": 1.06, "least_direct_gap_slope_with_log_volume_eV": 1.06, "hydrostatic_bulk_modulus_GPa": 14.5}, "ground_state": {"method": "r²SCAN+rVV10", "program": "dft", "energy_above_hull_meV_per_atom": 65, "band_gap_eV": 3.42, "band_gap_with_spin_orbit_eV": 3.31, "magnetic_order": "none"}, "notes_on_the_results": {"notes": ["With 2% less and more volume (steps of 0.02 in ln V), and the shape and atoms relaxed, the pressure changes by +0.30 and −0.27 GPa, which is a bulk modulus of 14.5 GPa. Each 1% of volume changes a by 0.36%, b by 0.35% and c by 0.29%.", "The r²SCAN+rVV10 gap changes by −22 meV when squeezed and by +20 meV when stretched, so dE/d ln V is 1.06 eV and dE/dP is −73.3 meV per GPa.", "The gap stays direct, so the least direct gap has nearly the same slope."]}, "run_times": {"this_property": ["r²SCAN+rVV10 relaxation in a fixed cell, 6 runs (6 atoms, 144 k-points): from 4 s to 10 s (both of those: 2 steps) on 16 vCPUs, summing to 40 s.", "r²SCAN+rVV10 single point with band energies, 3 runs (6 atoms, 48 k-points): from 14 s (bands at 28 k-points) to 15 s (bands at 35 k-points) on 4 vCPUs (Intel Xeon), summing to 44 s.", "Together these used 14 vCPU-minutes."]}}